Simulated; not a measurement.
{"formula": "Zr8O3N2", "space_group": "C2/m", "property": "plasma frequency and Fermi velocity", "method": {"name": "r²SCAN", "program": "The DFT code and BoltzTraP2 26.3.1", "known_error": "In our tests on 28 metals, its plasma frequencies missed the measured ones by 13% in the median and were mostly too high, most of all in the magnets Fe and FeSn, at 1.7 and 2.6 times the measured."}, "notes": ["BoltzTraP2 interpolated the bands from 14138 irreducible k-points. The sums over the Fermi surface are at 300 K, without spin–orbit coupling. The plasma frequency is Drude's, unscreened. All electrons are taken to have one mean free path λ, which isn't calculated. Correlations that make electrons heavier are left out."], "values": {"plasma_frequency_eV": 1.76, "rms_fermi_velocity_1e5_m_per_s": 2.45, "resistivity_times_mean_free_path_1e-16_ohm_m2": 41.5, "lowest_plasma_frequency_eV": 1.51, "highest_plasma_frequency_eV": 2.08, "resistivity_times_mean_free_path_along_best_axis_1e-16_ohm_m2": 32.0, "resistivity_times_mean_free_path_along_worst_axis_1e-16_ohm_m2": 52.6}, "structure": {"cell": {"a": 10.509, "b": 6.49, "c": 5.663, "beta": 90.32}, "sites": [["Zr", "4i", 0.1308, 0, 0.3236], ["Zr", "4i", 0.3708, 0, 0.6709], ["Zr", "8j", 0.1284, 0.248, 0.8413], ["O", "2a", 0, 0, 0], ["O", "4h", 0, 0.245, 0.5], ["N", "4i", 0.2572, 0, 0.0035]], "relaxed_in": "r²SCAN", "starting_structure": "a calculated one from the Alexandria database"}, "ground_state": {"method": "r²SCAN", "program": "dft", "energy_above_hull_meV_per_atom": 56, "magnetic_order": "none"}, "notes_on_the_results": {"notes": ["The plasma frequency is 2.08 eV at 4° from a, 1.65 at 4° from the normal to the ab plane and 1.51 along b, with a root mean square of 1.76.", "The resistivity times λ is 32.0 × 10⁻¹⁶ Ω m² at 11° from a, 45.4 at 11° from the normal to the ab plane and 52.6 along b, with a harmonic mean of 41.5."]}, "run_times": {"this_property": ["r²SCAN single point with band energies, 22 runs (13 atoms, 240 k-points): from 13 s (bands at 105 k-points) to 49 s (bands at 1,767 k-points) on 16 vCPUs (AMD EPYC), summing to 12 min.", "BoltzTraP2, band interpolation and Boltzmann transport, 4 runs (13 atoms, 7 bands): from 3 s (105 irreducible k-points) to 23 s (2,248 irreducible k-points) on 4 vCPUs (AMD EPYC), summing to 35 s.", "BoltzTraP2, band interpolation and Boltzmann transport, 2 runs (13 atoms, 7 bands): 89 s (6,433 irreducible k-points) and 12 min (14,138 irreducible k-points) on 32 vCPUs (AMD EPYC).", "Together these used 10 vCPU-hours."]}}